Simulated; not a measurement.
{"formula": "CoPd2Se4", "space_group": "C2/m", "property": "electric field gradients and quadrupole couplings", "method": {"name": "r²SCAN", "program": "dft", "known_error": "In our tests on 74 crystals, none a known magnet or with a U, 83 quadrupole couplings lay typically 10% from the measured ones, but small ones can be far off, and in four salts with nearly degenerate d orbitals Fe's Mössbauer splittings were mostly 1.6 to 3 times too large."}, "notes": ["The gradients are for atoms at rest. Vzz is the tensor's principal value of largest size. A coupling is the size of eQVzz/h, for the isotope's tabulated quadrupole moment Q (Stone, IAEA, INDC(NDS)-0833, 2021). A site's number counts its element's sites in the structure's order.", "The gradients are those of the magnetic state, whose order, uneven filling of the orbitals or slight distortion can give a site a gradient or an asymmetry that the structure's symmetry forbids. Where it makes a site's atoms differ, the largest is given. An NQR line leaves out the hyperfine field of that order, which would split it.", "The remaining notes are on the crystal's structure and ground state.", "Without a U, r²SCAN can turn an insulating sulfide or selenide with moments into a metal, as r²SCAN did GaV₄S₈ in our tests, though most such metals had no gap in HSE06 either.", "r²SCAN can give a metal moments that are too large, or that the real one lacks, and can choose the wrong order."], "caution": "Some of these results are doubtful; see the notes after them.", "values": {"sites": {"Co": {"Vzz_1e21_V_per_m2": 1.03, "asymmetry": 0.48, "Vzz_axis": "at 18° to its shortest bond (to Se)", "isotope": "59Co", "quadrupole_coupling_size_MHz": 10.5, "highest_NQR_line_MHz": 2.2}, "Pd": {"Vzz_1e21_V_per_m2": null}, "Se1": {"Vzz_1e21_V_per_m2": 7.77, "asymmetry": 0.43}, "Se2": {"Vzz_1e21_V_per_m2": -2.39, "asymmetry": 0.93}}}, "structure": {"cell": {"a": 12.438, "b": 3.735, "c": 6.346, "beta": 119.51}, "sites": [["Co", "2a", 0, 0, 0], ["Pd", "4i", 0.2652, 0, 0.2904], ["Se", "4i", 0.107, 0, 0.4345], ["Se", "4i", 0.3738, 0, 0.0283]], "relaxed_in": "r²SCAN", "starting_structure": "a calculated one from the Alexandria database"}, "ground_state": {"method": "r²SCAN", "program": "dft", "energy_above_hull_meV_per_atom": 95, "magnetic_order": "ferromagnetic", "kind_of_order_is_decided_in_this_method": false}, "notes_on_the_results": {"notes": ["In 10²¹ V/m², Vzz comes out as +0.52 (asymmetry 0.36) at Pd. That isn't given as a value, since it's what is left of large parts that cancel, on which our codes have disagreed.", "By Löwdin's projections, Co's d orbitals hold 7.84 electrons, and dxy + dx²−y² − (dxz + dyz)/2 − dz² is +0.09, with z along the axis of Vzz. These counts move charge from anions to cations, so they compare only between sites with like neighbours, and to about 0.03 electron. A positive imbalance makes Vzz more positive, but uneven p orbitals, which aren't counted, often outweigh it.", "At Se1 and Se2, a coarser mesh of k-points may change the gradient by up to a quarter, or by 0.04 × 10²¹ V/m² where it is small.", "Where the asymmetry is near 1, Vzz's sign and axis say little.", "The remaining notes are on the crystal's structure and ground state.", "The magnetic order is undecided, since the lowest states are too close to rank with confidence."]}, "run_times": {"this_property": ["r²SCAN single point with electric field gradients, 2 runs (7 atoms, spin-polarised): 1.9 min (1,536 k-points) and 3.8 min (3,240 k-points) on 16 vCPUs (Intel Xeon).", "r²SCAN single point (7 atoms, 768 k-points, spin-polarised): 2.0 min on 16 vCPUs (Intel Xeon).", "Together these used 2.1 vCPU-hours."]}}